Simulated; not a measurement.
{"formula": "CaTiPt", "space_group": "P4/nmm", "property": "electric field gradients and quadrupole couplings", "method": {"name": "r²SCAN", "program": "dft", "known_error": "These runs use's own PAW data, which differ from the ground state's."}, "notes": ["The gradients are for atoms at rest. Vzz is the tensor's principal value of largest size. A coupling is the size of eQVzz/h, for the isotope's tabulated quadrupole moment Q (Stone, IAEA, INDC(NDS)-0833, 2021).", "Spin–orbit coupling is left out, which can move the gradients at and beside Pt. In our tests it moved some heavy elements' by next to nothing, and Bi's in Bi₂Se₃ by over half.", "We haven't compared a gradient at Pt with measurement, so the known error doesn't cover it."], "caution": "Some of these results are doubtful; see the notes after them.", "values": {"sites": {"Ca": {"Vzz_1e21_V_per_m2": -1.01, "asymmetry": 0.0, "isotope": "43Ca", "quadrupole_coupling_size_MHz": 1.0, "highest_NQR_line_MHz": 0.215}, "Ti": {"Vzz_1e21_V_per_m2": 2.06, "asymmetry": 0.0, "isotope": "49Ti", "quadrupole_coupling_size_MHz": 12.3, "highest_NQR_line_MHz": 2.63}, "Pt": {"Vzz_1e21_V_per_m2": -17.5, "asymmetry": 0.0, "Vzz_axis": "along c"}}}, "structure": {"origin_choice": 2, "cell": {"a": 4.426, "c": 6.943}, "sites": [["Ca", "2c", 0.25, 0.25, 0.361], ["Ti", "2a", 0.75, 0.25, 0], ["Pt", "2c", 0.25, 0.25, 0.8183]], "relaxed_in": "r²SCAN", "starting_structure": "a calculated one from the Alexandria database"}, "ground_state": {"method": "r²SCAN", "program": "dft", "energy_above_hull_meV_per_atom": 27, "magnetic_order": "none"}, "notes_on_the_results": {"notes": ["By Löwdin's projections in the DFT code, Pt's d orbitals hold 8.94 electrons, and dxy + dx²−y² − (dxz + dyz)/2 − dz² is −0.09, with z along the axis of Vzz. These counts move charge from anions to cations, so they compare only between sites with like neighbours, and to about 0.03 electron. A positive imbalance makes Vzz more positive, but uneven p orbitals, which aren't counted, often outweigh it.", "The gradient at Pt is what is left of large parts that cancel.", "At Ca and Ti, a coarser mesh of k-points may change the gradient by up to a quarter, or by 0.04 × 10²¹ V/m² where it is small."]}, "run_times": {"this_property": ["r²SCAN single point with electric field gradients (6 atoms, 2,904 k-points): 58 s on 4 vCPUs (Intel Xeon).", "r²SCAN single point with electric field gradients on a coarser k-mesh as a check (6 atoms, 1,400 k-points): 26 s on 4 vCPUs (Intel Xeon).", "r²SCAN single point (6 atoms, 640 k-points): 24 s on 4 vCPUs (Intel Xeon).", "Together these used 7.2 vCPU-minutes."]}}